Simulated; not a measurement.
{"formula": "MgPd6Sn", "space_group": "P4/mmm", "property": "Mössbauer parameters", "of": {"nucleus": "119Sn"}, "method": {"name": "r²SCAN", "program": "dft", "known_error": "In our tests its isomer shifts missed 27 measured ones by 0.12 mm/s on average, and its splittings were typically a quarter off, and too large for tin(II)."}, "notes": ["The parameters are for atoms at rest. Velocities are for the γ ray of 23.87 keV. The splitting has the sign of eQVzz, for the excited level's tabulated quadrupole moment Q of −132 mb (Stone, IAEA, INDC(NDS)-0833, 2021).", "The isomer shift is against CaSnO₃ or SnO₂, from the density at the nucleus by a straight line that is fitted to the measured shifts of 27 sites. How well it ranks similar crystals hasn't been tested.", "Spin–orbit coupling is left out, which can move the gradients at and beside Sn. In our tests it moved some heavy elements' by next to nothing, and Bi's in Bi₂Se₃ by over half."], "structure": {"cell": {"a": 5.595, "c": 3.992}, "sites": [["Mg", "1a", 0, 0, 0], ["Pd", "2f", 0, 0.5, 0], ["Pd", "4k", 0.2495, 0.2495, 0.5], ["Sn", "1c", 0.5, 0.5, 0]], "relaxed_in": "r²SCAN", "starting_structure": "a calculated one from the Alexandria database"}, "values": {"sites": {"Sn": {"isomer_shift_mm_per_s": 1.64, "quadrupole_splitting_mm_per_s": -0.15, "Vzz_1e21_V_per_m2": 1.83, "asymmetry": 0, "Vzz_axis": "along c"}}}, "ground_state": {"method": "r²SCAN", "program": "dft", "energy_above_hull_meV_per_atom": 5, "magnetic_order": "none"}, "notes_on_the_results": {"notes": ["By Löwdin's projections, Sn's valence shell holds 1.42 s and 2.55 p electrons, of which the p orbital along the axis of Vzz holds 0.81 electrons, and the two across it 0.87 each on average. These counts move charge from anions to cations, so they compare only between sites with like neighbours, and to about 0.03 electron. In our tests an imbalance of under 0.2 electron followed the gradient poorly. In a few test crystals an s electron was worth about +3.6 mm/s of shift, and a p electron −0.4."]}, "run_times": {"this_property": ["r²SCAN single point with electric field gradients (8 atoms, 3,146 k-points): 17 s on 16 vCPUs (AMD EPYC).", "r²SCAN single point with electric field gradients (8 atoms, 1,408 k-points): 31 s on 4 vCPUs (AMD EPYC).", "r²SCAN single point (8 atoms, 686 k-points): 29 s on 4 vCPUs (AMD EPYC).", "Together these used 8.5 vCPU-minutes."]}}